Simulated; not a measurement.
{"formula": "PdPt2B2", "space_group": "Cc", "property": "Bader charges", "method": {"name": "r²SCAN, with Bader's analysis of the density", "program": "our DFT code", "known_error": "In our tests on over 100 crystals, our DFT code's and VASP's mean charges of an element differed by 0.01 e in the median, and by about 0.3 e at most, in perchlorates, where our DFT code's match a calculation with all the electrons."}, "notes": ["A Bader charge is not an oxidation state: in a salt it's usually smaller, and in an alloy it also counts how the atoms share the space.", "Our own script averages the atoms' charges, and gives any maximum of the density on a bond between two like atoms of a non-metal or metalloid to those atoms.", "Electrons between the atoms, as in an electride, count as an atom's unless the density has a maximum there.", "The values leave out spin–orbit coupling."], "values": {"mean_charges_e": {"Pd": -0.01, "Pt": -0.32, "B": 0.32}, "mean_basin_volumes_Å3": {"Pd": 14.7, "Pt": 16.8, "B": 6.4}}, "structure": {"cell": {"a": 8.961, "b": 5.848, "c": 5.322, "beta": 118.82}, "sites": [["Pd", "4a", 0, 0.0831, 0], ["Pt", "4a", 0.1646, 0.4255, 0.8307], ["Pt", "4a", 0.323, 0.0914, 0.6425], ["B", "4a", 0.0669, 0.2596, 0.4251], ["B", "4a", 0.2598, 0.2453, 0.2254]], "relaxed_in": "r²SCAN", "starting_structure": "a calculated one from the Alexandria database"}, "ground_state": {"method": "r²SCAN", "program": "our DFT code", "energy_above_hull_meV_per_atom": 42, "magnetic_order": "none"}, "run_times": {"this_property": ["Our DFT code, r²SCAN single point with Bader charges (10 atoms, 810 k-points): 26 s on 16 vCPUs (AMD EPYC)."]}}